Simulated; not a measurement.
{"formula": "Ti3CuGa3", "space_group": "C2/m", "property": "Bader charges", "method": {"name": "r²SCAN, with Bader's analysis of the density", "program": "our DFT code", "known_error": "In our tests on over 100 crystals, our DFT code's and VASP's mean charges of an element differed by 0.01 e in the median, and by about 0.3 e at most, in perchlorates, where our DFT code's match a calculation with all the electrons."}, "notes": ["Sites are numbered by element in the order of the structure's list, and are given only where an element's atoms differ by 0.05 e or more.", "A Bader charge is not an oxidation state: in a salt it's usually smaller, and in an alloy it also counts how the atoms share the space.", "Our own script averages the atoms' charges, and gives any maximum of the density on a bond between two like atoms of a non-metal or metalloid to those atoms.", "Electrons between the atoms, as in an electride, count as an atom's unless the density has a maximum there."], "caution": "The crystal's structure or ground state is in some doubt; see the notes after the results.", "values": {"mean_charges_e": {"Ti": 1.1, "Cu": -0.8, "Ga": -0.83}, "charges_of_unlike_sites_e": {"Ga1": -0.38, "Ga2": -1.06, "Ga3": -1.05}, "mean_basin_volumes_Å3": {"Ti": 12.2, "Cu": 15.6, "Ga": 18.5}}, "structure": {"cell": {"a": 10.31, "b": 3.11, "c": 14.071, "beta": 107.65}, "sites": [["Ti", "4i", 0.0188, 0, 0.137], ["Ti", "4i", 0.1365, 0, 0.4266], ["Ti", "4i", 0.2573, 0, 0.7281], ["Cu", "4i", 0.2909, 0, 0.1311], ["Ga", "4i", 0.3657, 0, 0.9783], ["Ga", "4i", 0.3937, 0, 0.4253], ["Ga", "4i", 0.4833, 0, 0.2793]], "relaxed_in": "r²SCAN", "starting_structure": "a calculated one from the Alexandria database"}, "ground_state": {"method": "r²SCAN", "program": "our DFT code", "energy_above_hull_meV_per_atom": 66, "magnetic_order": "antiferromagnetic"}, "notes_on_the_results": {"notes": ["The remaining notes are on the crystal's structure and ground state.", "Only some starts reach its moments, and DFT often gives such a metal moments that the real one lacks, so this one's may not be real."]}, "run_times": {"this_property": ["Our DFT code, r²SCAN single point with Bader charges (28 atoms, 240 k-points, spin-polarised): 6.9 min on 16 vCPUs (Intel Xeon)."]}}